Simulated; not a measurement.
{"material": "amorphous Hf₅₀Ta₅₀ oxide", "family": "amorphous high-κ oxides", "design": {"base": "Hf", "second": "Ta", "second_percent": 50, "third": null, "third_percent": 0, "fourth": null, "fourth_percent": 0, "nitrogen": 0}, "nominal_atomic_percent": {"Hf": 15.38, "O": 69.23, "Ta": 15.38}, "method": "One cell of this glass, which learned potentials quenched from the melt and DFT then relaxed. One cell's values scatter about the glass's. Springs kept the hot anions from pairing. So fast a quench leaves more disorder than a real glass has, and the composition may really crystallise or unmix. VASP then calculated the cells in r²SCAN+rVV10 at one k-point, without spin. A cell counts as relaxed if no force is over 0.15 eV/Å. A learned potential proposes how the ions follow a strain or a field, and directions in which it slides are pinned. That can leave one cell's modulus a fifth too high. The moduli are Voigt's averages, an upper bound. Neighbours are counted within 1.32 times the cation's usual distance to its three nearest anions, and their means are over the cations. The mean bond length averages each kind of bond's median. The formation energy is from the elements' crystals and molecules, whose runs had their own cutoff and k-meshes, with no correction. The electrons' responses are plain r²SCAN's. The spectrum is of independent electrons on a finer mesh, with the empty bands raised by HSE06's shift. Tauc's line is fitted where α is 30,000 to 200,000 per cm, and no gap is given where it ends well below the cells' lowest transitions. The index is at 633 nm, from ε∞ in a finite field, with that spectrum's dispersion.", "check_against_measurements": {"summary": "Against measurements on dense films and bulk glasses of oxides and oxynitrides, this method's mean error, and its root-mean-square error in a change, were: density 1% low and 5% (45 cases); Young's modulus 18% low and 21% (29 cases); index 1% high and 3% (34 cases); dielectric constant κ 3% low and 37% (76 cases); Tauc gap 13% low and 23% (31 cases, and 1 with no value). Over amorphous materials of all sorts, they were 1% high and 2% for 50 bond lengths, and 1% high and 13% for 53 coordination numbers. No formation energy or thermal conductivity was compared.", "properties": {"density": {"bar": "met", "least_change_taken_as_resolved": "12%"}, "Young's modulus": {"bar": "missed, with an error in a change of 21% (23% among films), against a bar of 11% and 64% for predicting no change", "least_change_taken_as_resolved": "26%"}, "refractive index": {"bar": "missed, with an error in a change of 4.1% among films, against a bar of 3.5% and 19% for predicting no change", "least_change_taken_as_resolved": "7%"}, "dielectric constant κ": {"bar": "missed, with an error in a change of 37% (45% among films), against a bar of 15% and 90% for predicting no change", "least_change_taken_as_resolved": "57%"}, "Tauc gap": {"bar": "missed, with an error in a change of 23%, against a bar of 9% and 39% for predicting no change", "least_change_taken_as_resolved": "26%"}, "mean bond length": {"bar": "missed, with an error in a change of 2.7% among films, against a bar of 2% and 22% for predicting no change", "least_change_taken_as_resolved": "4%"}, "mean coordination number": {"bar": "missed, with an error in a change of 13% (15% among films), against a bar of 10% and 69% for predicting no change", "least_change_taken_as_resolved": "17%"}}}, "atoms_in_the_cell": {"Hf": 16, "O": 72, "Ta": 16}, "density_g_per_cm3": 8.642, "youngs_modulus_gpa": 138.672, "mean_coordination": 6.25, "mean_bond_length_angstrom": 2.044, "formation_energy_ev_per_atom": -3.356, "bulk_modulus_gpa": 128.076, "shear_modulus_gpa": 52.546, "failures": [], "structure_from_the_learned_potential": {"cubic_cell_side_angstrom": 11.012, "positions_angstrom": {"Hf": [[6.177, 7.258, 0.139], [2.735, 9.184, 10.851], [6.529, 1.646, 7.999], [6.99, 10.813, 5.374], [4.317, 7.88, 8.217], [2.232, 8.292, 5.551], [5.29, 3.521, 0.749], [2.278, 0.901, 1.91], [10.756, 7.987, 8.619], [7.753, 9.479, 8.267], [7.874, 7.046, 6.457], [2.937, 2.04, 9.967], [3.287, 5.871, 10.673], [3.936, 6.94, 2.63], [0.745, 6.472, 2.448], [0.214, 0.193, 9.425]], "O": [[8.223, 0.703, 6.788], [8.79, 7.708, 8.183], [5.19, 0.019, 4.312], [10.025, 7.686, 10.65], [6.245, 8.021, 7.785], [3.217, 1.319, 3.606], [0.542, 2.191, 10.203], [5.006, 6.556, 9.599], [3.669, 2.088, 0.918], [6.604, 3.138, 10.369], [10.281, 1.208, 4.902], [4.054, 7.786, 0.63], [5.748, 2.589, 2.905], [7.795, 9.157, 6.234], [2.203, 0.468, 8.539], [0.418, 10.687, 2.312], [0.97, 2.342, 2.478], [7.433, 4.089, 1.674], [5.066, 5.513, 1.054], [6.362, 5.715, 6.2], [9.389, 3.069, 3.053], [9.82, 3.648, 5.583], [10.179, 7.838, 2.433], [9.378, 4.174, 10.248], [2.04, 0.265, 10.953], [5.831, 10.791, 7.277], [1.438, 4.961, 10.465], [2.616, 7.435, 9.509], [6.951, 9.528, 3.732], [2.038, 3.16, 8.455], [8.098, 1.402, 1.072], [3.541, 10.201, 1.711], [10.921, 0.978, 7.57], [1.334, 2.618, 5.322], [4.618, 1.404, 8.99], [10.608, 3.461, 7.82], [1.321, 8.286, 1.191], [10.923, 5.834, 8.499], [3.771, 7.017, 6.341], [7.118, 8.913, 10.344], [8.396, 2.573, 8.276], [8.638, 9.487, 1.5], [4.807, 5.752, 3.864], [9.412, 9.419, 4.159], [4.072, 9.635, 9.271], [7.854, 6.978, 4.355], [3.482, 9.454, 6.731], [8.501, 5.206, 7.541], [10.325, 5.331, 1.457], [6.15, 10.682, 1.291], [7.915, 6.858, 1.457], [0.487, 4.927, 3.745], [0.837, 9.311, 9.932], [3.896, 3.921, 10.314], [1.278, 9.941, 4.905], [1.375, 4.954, 6.338], [4.055, 8.621, 3.828], [2.498, 5.874, 1.612], [0.979, 8.046, 7.018], [7.425, 0.27, 9.443], [7.441, 5.786, 10.262], [3.896, 3.677, 4.995], [3.859, 4.58, 7.25], [6.116, 1.878, 5.835], [6.157, 3.662, 7.935], [2.054, 7.136, 3.868], [3.564, 1.523, 6.413], [7.825, 0.993, 3.937], [5.954, 8.053, 2.147], [9.828, 9.877, 8.5], [9.88, 10.722, 10.932], [9.855, 6.692, 5.894]], "Ta": [[10.796, 10.588, 4.072], [2.509, 3.385, 6.649], [5.127, 9.802, 2.791], [3.808, 0.041, 7.673], [9.682, 1.998, 6.764], [10.536, 9.001, 0.785], [4.699, 2.001, 4.504], [8.639, 5.222, 0.789], [0.194, 3.965, 9.593], [7.715, 10.674, 0.247], [7.569, 4.273, 8.92], [0.13, 3.145, 3.926], [4.661, 5.45, 5.725], [10.538, 5.198, 6.697], [7.78, 2.288, 2.647], [8.147, 8.166, 3.027]]}}, "structure_relaxed_by_dft": {"cubic_cell_side_angstrom": 10.987, "positions_angstrom": {"Hf": [[6.173, 7.243, 0.134], [2.736, 9.169, 10.838], [6.512, 1.648, 7.981], [6.988, 10.777, 5.363], [4.299, 7.854, 8.188], [2.238, 8.269, 5.521], [5.284, 3.518, 0.769], [2.274, 0.901, 1.903], [10.745, 7.952, 8.606], [7.756, 9.458, 8.262], [7.856, 7.04, 6.446], [2.941, 2.046, 9.947], [3.288, 5.85, 10.642], [3.928, 6.914, 2.616], [0.75, 6.45, 2.431], [0.221, 0.2, 9.395]], "O": [[8.207, 0.691, 6.784], [8.775, 7.68, 8.181], [5.185, 0.017, 4.312], [10.002, 7.656, 10.626], [6.229, 8.005, 7.763], [3.175, 1.268, 3.623], [0.519, 2.171, 10.172], [5.006, 6.538, 9.567], [3.662, 2.087, 0.933], [6.591, 3.133, 10.344], [10.261, 1.236, 4.873], [4.054, 7.762, 0.617], [5.706, 2.567, 2.92], [7.788, 9.129, 6.231], [2.194, 0.49, 8.521], [0.409, 10.642, 2.284], [0.958, 2.338, 2.469], [7.361, 4.083, 1.682], [5.052, 5.513, 1.056], [6.366, 5.692, 6.178], [9.343, 3.108, 3.038], [9.779, 3.652, 5.566], [10.161, 7.816, 2.432], [9.34, 4.154, 10.216], [2.044, 0.267, 10.923], [5.815, 10.765, 7.261], [1.449, 4.933, 10.449], [2.609, 7.416, 9.479], [6.922, 9.487, 3.737], [2.027, 3.173, 8.455], [8.097, 1.419, 1.073], [3.529, 10.166, 1.696], [10.895, 0.964, 7.539], [1.326, 2.632, 5.31], [4.61, 1.407, 8.972], [10.591, 3.452, 7.789], [1.334, 8.256, 1.19], [10.905, 5.811, 8.49], [3.778, 7.008, 6.313], [7.112, 8.899, 10.327], [8.372, 2.572, 8.256], [8.618, 9.462, 1.497], [4.8, 5.725, 3.849], [9.367, 9.411, 4.143], [4.058, 9.619, 9.242], [7.86, 6.942, 4.345], [3.476, 9.434, 6.699], [8.49, 5.197, 7.513], [10.314, 5.316, 1.43], [6.141, 10.68, 1.302], [7.897, 6.833, 1.45], [0.464, 4.939, 3.758], [0.839, 9.293, 9.926], [3.901, 3.907, 10.299], [1.242, 9.903, 4.903], [1.391, 4.966, 6.33], [4.039, 8.6, 3.82], [2.496, 5.851, 1.599], [1.022, 8.018, 7.023], [7.402, 0.281, 9.416], [7.434, 5.776, 10.239], [3.868, 3.669, 4.989], [3.852, 4.586, 7.251], [6.11, 1.873, 5.822], [6.125, 3.66, 7.901], [2.057, 7.106, 3.848], [3.56, 1.52, 6.4], [7.824, 0.977, 3.924], [5.948, 8.038, 2.136], [9.824, 9.847, 8.474], [9.843, 10.697, 10.898], [9.851, 6.72, 5.899]], "Ta": [[10.759, 10.573, 4.049], [2.501, 3.386, 6.639], [5.124, 9.783, 2.786], [3.805, 0.027, 7.668], [9.656, 1.998, 6.744], [10.516, 8.98, 0.785], [4.657, 1.972, 4.524], [8.614, 5.189, 0.789], [0.191, 3.959, 9.568], [7.717, 10.673, 0.249], [7.545, 4.269, 8.89], [0.107, 3.146, 3.914], [4.66, 5.431, 5.711], [10.515, 5.194, 6.668], [7.736, 2.296, 2.654], [8.123, 8.134, 3.011]]}}, "run_times": ["melt and quench on the learned potential PET-MAD-S 1.6, 6 runs (104 atoms): 3,476 to 8,407 s each on 4 vCPUs (AMD EPYC, Intel Xeon).", "r²SCAN+rVV10 relaxation in VASP, 6 runs (104 atoms): 441 to 1,203 s each on 16 vCPUs (AMD EPYC, Intel Xeon).", "r²SCAN response to a field in VASP, 4 runs (104 atoms): 1,028 to 2,195 s each on 16 vCPUs (AMD EPYC, Intel Xeon).", "r²SCAN+rVV10 force constants in VASP, 4 runs (104 atoms): 610 to 829 s each on 16 vCPUs (AMD EPYC, Intel Xeon).", "r²SCAN+rVV10 elastic constants in VASP, 6 runs (104 atoms): 744 to 1,402 s each on 16 vCPUs (AMD EPYC, Intel Xeon).", "HSE06 levels in VASP, 4 runs (104 atoms): 183 to 385 s each on 16 vCPUs (AMD EPYC, Intel Xeon).", "r²SCAN optical spectrum in VASP, 4 runs (104 atoms): 587 to 793 s each on 16 vCPUs (AMD EPYC, Intel Xeon)."]}